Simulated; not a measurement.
{"formula": "KFeGe2O6", "space_group": "C2/c", "property": "magnetic ordering temperature, exchange couplings and magnons", "method": {"name": "r²SCAN linear response, with a classical Monte Carlo", "program": "The DFT code and UppASD 6.0.2"}, "notes": ["These values belong to the calculated collinear order, which may well not be the real one, and another order would have others.", "The spins are turned slightly, with all the electrons free to relax, and the energy is mapped on E = −Σ J e·e over pairs of unit vectors, so a positive J favours parallel spins.", "The response leaves out the U with which the crystal was relaxed.", "The model leaves out anisotropy, which can hold a collinear order against a small gain.", "The Curie–Weiss temperature is much rougher than an ordering temperature, and can have the wrong sign where couplings compete.", "A coupling's neighbours are the number of such pairs that an atom of its first site has, on average.", "With the same couplings, quantum spins S would have mean-field and Curie–Weiss temperatures (S + 1)/S times as large as these classical ones.", "An element's sites are numbered as they come in the structure.", "The remaining notes are on the crystal's structure and ground state.", "In our tests on oxides, the gap in r²SCAN with a U missed measured ones by 0.5 eV on average, and was about as often too wide as too narrow.", "r²SCAN+U can choose the wrong magnetic order, or give one to a crystal that really has none."], "caution": "Some of these results are doubtful; see the notes after them.", "values": {"neel_temperature_K": 30, "mean_field_temperature_K": 138, "curie_weiss_temperature_K": -185, "model_keeps_the_order": false, "magnon_bandwidth_meV": null, "mean_spins_with_what_they_induce_μB": {"Fe": 4.96}, "chief_couplings": [{"pair": "Fe–Fe", "distance_Å": 3.34, "neighbours": 2, "spins": "opposed", "J_meV": -17.2}, {"pair": "Fe–Fe", "distance_Å": 5.79, "neighbours": 2, "spins": "parallel", "J_meV": -3.1}, {"pair": "Fe–Fe", "distance_Å": 6.86, "neighbours": 4, "spins": "opposed", "J_meV": -1.7}]}, "structure": {"cell": {"a": 10.125, "b": 9.255, "c": 5.563, "beta": 105.64}, "sites": [["K", "4e", 0, 0.194, 0.25], ["Fe", "4e", 0, 0.5995, 0.25], ["Ge", "8f", 0.2166, 0.092, 0.8058], ["O", "8f", 0.105, 0.4329, 0.1155], ["O", "8f", 0.1471, 0.0111, 0.0308], ["O", "8f", 0.1466, 0.2629, 0.7341]], "relaxed_in": "r²SCAN+U (U = 2.5 eV on Fe)", "starting_structure": "a calculated one from the Open Quantum Materials Database"}, "ground_state": {"method": "r²SCAN+U", "program": "dft", "energy_above_hull_meV_per_atom": 23, "magnetic_order": "antiferromagnetic"}, "notes_on_the_results": {"notes": ["In this calculation it is an insulator. The moment on O3 (0.15 μB) counts as induced, and not as a spin. Induced moments are by Hirshfeld's partitioning.", "All of one atom's couplings add up to: Fe +35.8 meV. In such a sum each counts as positive where it favours this order. The model fades them out between 7 and 14 Å, and each sum is of the faded ones, though the chief couplings are given whole. In the model, parallel spins lie 42 meV per spin above this order, with the structure held.", "Cooled in UppASD, the model ends in a spiral or canted state, 0.02 meV per spin below this order. That gain is 0.1% of the cooled state's energy. In that state the Fe–Fe pairs at 5.79 Å that are parallel in this order have a mean cosine of +0.74, and the Fe–Fe pairs at 6.86 Å that are opposed in this order have a mean cosine of −0.81.", "In a classical Monte Carlo (UppASD) the cooled state orders at 30 K, against 138 K in mean field. That state isn't the collinear order that was calculated, but is nearly level with it and has no net moment either, so its temperatures are taken for the crystal's.", "The response is on a k-mesh of 54 points, with a smearing of 0.05 eV.", "For Cr, Mn, Fe and Ni, r²SCAN's couplings are usually too strong (judging by Alaei et al., arXiv:2504.15764). Classical spins order too low, which partly hides that in the temperature."]}, "run_times": {"this_property": ["r²SCAN single point (40 atoms, 45 k-points, spin-polarised, light settings): 28 s on 16 vCPUs (Intel Xeon).", "r²SCAN single point with exchange couplings (40 atoms, 54 k-points, spin-polarised): 3.1 min on 16 vCPUs (Intel Xeon).", "UppASD, classical Heisenberg Monte Carlo temperature scan with the model's ground state and spin waves (4 spins and 176 couplings per cell, supercells of some thousands of spins): 7.8 min on 2 vCPUs (Intel Xeon).", "UppASD, classical Heisenberg Monte Carlo temperature scan with the model's ground state and spin waves, repeated with runs 16 times as long (4 spins and 176 couplings per cell, supercells of some thousands of spins): 49 min on 4 vCPUs (AMD EPYC).", "Together these used 4.5 vCPU-hours."]}}